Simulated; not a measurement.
{"formula": "La8Zn2Ge", "space_group": "C2/m", "property": "plasma frequency and Fermi velocity", "method": {"name": "r²SCAN", "program": "The DFT code and BoltzTraP2 26.3.1", "known_error": "In our tests on 28 metals, its plasma frequencies missed the measured ones by 13% in the median and were mostly too high, most of all in the magnets Fe and FeSn, at 1.7 and 2.6 times the measured."}, "notes": ["BoltzTraP2 interpolated the bands from 1376 irreducible k-points. The sums over the Fermi surface are at 300 K, without spin–orbit coupling. The plasma frequency is Drude's, unscreened. All electrons are taken to have one mean free path λ, which isn't calculated. Correlations that make electrons heavier are left out."], "structure": {"cell": {"a": 19.125, "b": 5.219, "c": 7.371, "beta": 112.45}, "sites": [["La", "4i", 0.0882, 0, 0.462], ["La", "4i", 0.1695, 0, 0.9949], ["La", "4i", 0.3005, 0, 0.6685], ["La", "4i", 0.4848, 0, 0.2244], ["Zn", "4i", 0.3322, 0, 0.2913], ["Ge", "2a", 0, 0, 0]], "relaxed_in": "r²SCAN", "starting_structure": "a calculated one from the Alexandria database"}, "values": {"plasma_frequency_eV": 2.16, "rms_fermi_velocity_1e5_m_per_s": 2.38, "resistivity_times_mean_free_path_1e-16_ohm_m2": 27.8, "lowest_plasma_frequency_eV": 1.85, "highest_plasma_frequency_eV": 2.51, "resistivity_times_mean_free_path_along_best_axis_1e-16_ohm_m2": 23.1, "resistivity_times_mean_free_path_along_worst_axis_1e-16_ohm_m2": 32.6}, "ground_state": {"method": "r²SCAN", "program": "dft", "energy_above_hull_meV_per_atom": 63, "magnetic_order": "none"}, "notes_on_the_results": {"notes": ["The plasma frequency is 2.51 eV at 7° from the normal to the bc plane, 2.08 at 7° from c and 1.85 along b, with a root mean square of 2.16. On their own k-mesh, these sums have 0.98 states per eV and atom at the Fermi level.", "The resistivity times λ is 23.1 × 10⁻¹⁶ Ω m² at 10° from the normal to the bc plane, 29.6 at 10° from c and 32.6 along b, with a harmonic mean of 27.8."]}, "run_times": {"this_property": ["r²SCAN single point with band energies, 7 runs (11 atoms, 144 k-points): from 20 s (bands at 70 k-points) to 84 s (bands at 1,376 k-points) on 16 vCPUs (AMD EPYC), summing to 4.8 min.", "BoltzTraP2, band interpolation and Boltzmann transport, 4 runs (11 atoms): from 3 s (9 bands, 70 irreducible k-points) to 9 s (10 bands, 1,376 irreducible k-points) on 4 vCPUs (AMD EPYC), summing to 18 s.", "Together these used 77 vCPU-minutes."]}}